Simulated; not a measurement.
{"formula": "SrZnCl4", "space_group": "I4_1/a", "property": "orbital make-up of the electronic states", "method": {"name": "r²SCAN+rVV10, with Löwdin's projections of the states", "program": "our DFT code", "known_error": "In our tests on 61 crystals, our DFT code and VASP agreed within 0.05 eV on a centre and 1 point on a share nine times in ten, but another choice of orbitals often changes a share by 10 to 60% of itself, and typically moves a centre by 0.1 eV, or by 0.3 for an early metal's d and 0.7 for a metal's p."}, "notes": ["Our DFT code projects the states on free atoms' orbitals, made orthogonal by Löwdin's method, and our own script averages over energy, so counts and shares are approximate.", "A shell's centre is the mean energy of the middle 80% of its filled states, over all its element's atoms, and its marks are the means around their 10% and 90% points. Its count includes its share of the bonds, so a formally empty shell has one too.", "In our tests against measurement (in arXiv:1505.05245 and arXiv:2007.11150), r²SCAN put the d states of Zn and Cd 1.6 to 3.2 eV too high.", "Energies are from the valence-band top, and states are counted down to −17 eV. A shell may have gaps between its marks, so its centre is a mean and needn't be a level. Weight in a distant band can pull a mark far out, and the centre too.", "The shares of the highest filled and the lowest empty state are means over any states that are degenerate with them. Those within 0.3 eV can differ, since a flatter band nearby can outweigh that state.", "The empty d shell of Sr is projected on for the shares, and not for the counts.", "The d shell of Sr is wide enough to take in part of the neighbours' states, so its weight in the filled states can be too high.", "The remaining notes are on the crystal's structure and ground state.", "The gap of a halide in r²SCAN+rVV10 is typically 25 to 35% too narrow, by our tests."], "caution": "Some of these results are doubtful; see the notes after them.", "values": {"filled_shells": {"Zn 3d": {"electrons_per_atom": 10.0, "centre_eV": -4.89, "lower_mark_eV": -5.1, "upper_mark_eV": -3.6}, "Cl 3p": {"electrons_per_atom": 5.7, "centre_eV": -1.4, "lower_mark_eV": -3.4, "upper_mark_eV": -0.3}}, "shares_within_0.3_eV_of_the_valence_band_top_percent": {"Cl 3p": 97, "Zn 3d": 2, "Sr 4d": 1, "the rest": 1}, "shares_within_0.3_eV_of_the_conduction_band_bottom_percent": {"Sr 4d": 15, "Cl 3p": 10, "the rest": 75}, "shares_of_the_highest_filled_state_percent": {"Cl 3p": 98, "Zn 3d": 2}, "shares_of_the_lowest_empty_state_percent": {"Cl 3p": 8, "Sr 4d": 1, "the rest": 91}}, "structure": {"origin_choice": 2, "cell": {"a": 6.468, "c": 14.276}, "sites": [["Sr", "4a", 0, 0.25, 0.125], ["Zn", "4b", 0, 0.25, 0.625], ["Cl", "16f", 0.1572, 0.0078, 0.2927]], "relaxed_in": "r²SCAN+rVV10", "starting_structure": "a calculated one from the Materials Project"}, "ground_state": {"method": "r²SCAN+rVV10", "program": "our DFT code", "energy_above_hull_meV_per_atom": 0, "magnetic_order": "none"}, "notes_on_the_results": {"notes": ["The rest of the states lies in shells that aren't named, such as most elements' outer s, or in no orbital, as between the atoms. At the conduction-band bottom it is so large that the named shells are a poor description. Most metals' empty p shells aren't projected on, so their neighbours' counts and shares take in part of that weight.", "The remaining notes are on the crystal's structure and ground state.", "Only estimates put some other structures of this formula higher, so one may still be lower. They rest partly on a stored DFT result in our DFT code's r²SCAN, shifted by a fit to the scale of our DFT code's r²SCAN+rVV10, and partly on a structure that a learned potential relaxed, and DFT didn't."]}, "run_times": {"this_property": ["Our DFT code, r²SCAN+rVV10 single point with density of states, 2 runs (12 atoms, 5×5×5 k-mesh, 10×10×10 k-mesh for the density of states): 22 to 25 s each on 16 vCPUs (AMD EPYC).", "Of these, the runs added for the analysis of the shells (methods run: r²SCAN+rVV10) used 5.9 vCPU-minutes.", "Of these, the runs added for the analysis of the band edges (methods run: r²SCAN+rVV10) used 6.7 vCPU-minutes.", "A calculation may also rest on runs that weren't added for it."]}}